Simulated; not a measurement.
{"formula": "Ag2CdSiSe2S2", "space_group": "C2", "property": "surface energy and band edges", "of": {"face": "(1 1 0)", "terminations": ["half a plane of S, with Cd at 0.91 Å beneath it as cut", "half a plane of S, with Ag at 0.46 Å beneath it as cut"]}, "method": {"name": "r²SCAN on a slab", "program": "dft"}, "notes": ["The cut leaves half of one plane on each side, and a face that ends in a whole plane can have very different values.", "The slab's two sides differ, so its energy and stress are their means, and any pair of numbers is in the order of the terminations.", "The slab is bare and stoichiometric. A learned potential (PET-OMat) chose its cut and starting positions, from which r²SCAN relaxed it, with its middle held.", "The remaining notes are on the crystal's structure and ground state.", "r²SCAN puts Cu's and Ag's filled d levels too high, so such a compound's gap is typically 0.6 to 1.1 eV too narrow, and can close."], "caution": "Some of these results are doubtful; see the notes after them.", "values": {"mean_surface_energy_J_per_m2": null, "ionisation_energy_eV": null, "electron_affinity_eV": null}, "structure": {"cell": {"a": 13.061, "b": 5.675, "c": 5.685, "beta": 115.06}, "sites": [["Ag", "4c", 0.2498, 0, 0.2875], ["Cd", "2a", 0, 0.5184, 0], ["Si", "2b", 0, 0.0255, 0.5], ["Se", "4c", 0.1207, 0.7959, 0.8344], ["S", "4c", 0.1065, 0.2337, 0.3819]], "relaxed_in": "r²SCAN", "starting_structure": "a calculated one from the Open Quantum Materials Database", "slab": {"atoms": 64, "thickness_A": 20.5, "surface_cell": {"a": 7.12, "b": 10.82, "gamma": 104.5}}}, "ground_state": {"method": "r²SCAN", "program": "dft", "energy_above_hull_meV_per_atom": 33, "magnetic_order": "none"}, "notes_on_the_results": {"notes": ["More than 3.5 Å below the face, neighbouring atoms move 0.5 Å against each other as the slab relaxes, so it may no longer be a piece of this crystal. So its figures are unreliable, and none is given as a value.", "The cut breaks 4.0 Cd–S (2.59 Å), 2.7 Ag–S (2.52 to 2.53 Å), 2.7 Ag–Se (2.68 Å) and 1.3 Si–S (2.14 Å) bonds per nm², for the two new faces together."], "on_the_method": {"known_error": "None applies, since it gives no value."}}, "run_times": {"this_property": ["The learned potential PET-OMat, first guess at the structure, which DFT may not use (8 atoms): 6 s on 4 vCPUs (AMD EPYC).", "The learned potential PET-OMat, screening and relaxations of candidate slabs, 3 runs (at most 128 atoms): from 76 s (1 face) to 6.5 min (15 faces) on 16 vCPUs, summing to 9.3 min.", "r²SCAN relaxation in a fixed cell (24 atoms, 9 k-points, cell with vacuum, 5 steps): 47 s on 4 vCPUs (Intel Xeon Platinum 8488C).", "r²SCAN relaxation in a fixed cell, 9 runs (cell with vacuum): from 33 s (32 atoms, 9 k-points, 5 steps) to 3.6 min (64 atoms, 6 k-points, 10 steps) on 16 vCPUs (Intel Xeon), summing to 16 min.", "r²SCAN single point, 7 runs: from 23 s (16 atoms, 30 k-points) to 60 s (48 atoms, 3 k-points, cell with vacuum) on 4 vCPUs (Intel Xeon), summing to 4.1 min.", "r²SCAN single point, 19 runs: from 15 s (48 atoms, 4 k-points, cell with vacuum) to 3.7 min (64 atoms, 40 k-points, cell with vacuum) on 16 vCPUs (Intel Xeon), summing to 24 min.", "r²SCAN single point with band energies, 5 runs (cell with vacuum): from 1.7 min (32 atoms, 16 k-points, bands at 28 k-points) to 4.2 min (64 atoms, 8 k-points, bands at 18 k-points) on 16 vCPUs (Intel Xeon), summing to 12 min.", "r²SCAN single point with band energies, 2 runs (8 atoms, bands at 1 k-point): 11 s (48 k-points) and 14 s (75 k-points) on 4 vCPUs (Intel Xeon).", "HSE06 single point with band energies (8 atoms, 75 k-points, bands at 2 k-points): 58 s on 16 vCPUs (Intel Xeon).", "HSE06 single point, 4 runs (cell with vacuum): from 67 s (24 atoms, 9 k-points) to 1.9 min (48 atoms, 4 k-points) on 16 vCPUs (Intel Xeon), summing to 6.7 min.", "Together these used 19 vCPU-hours.", "These runs were for 5 cuts of its faces together."]}}